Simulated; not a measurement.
{"formula": "La2RuCuN", "space_group": "P4/mmm", "property": "relaxed structure and formation energy", "method": {"name": "r²SCAN", "program": "dft", "known_error": "On compounds other than oxides and halides in our tests, it missed measured formation enthalpies by 0.06 eV per atom and volumes by 1.6% on average. Its competing phases and elements may have used any of our builds. Put on one zero, their energies agreed within 0.13 meV per atom in nine of ten, but about one magnetic run in fifty ended in another state."}, "notes": ["A learned potential took the relaxation's first steps, and DFT finished it. No distortion of lower symmetry was looked for, except any that an order of spins or orbitals brings, so the crystal may be unstable against one.", "The hull is built from a list of measured and predicted phases of these elements, in the same method. Most of those were relaxed by a learned potential and then loosely by DFT, which in a few left the potential's cell as it was.", "In our tests the cohesive energies of 22 transition metals missed by 0.4 eV per atom on average, and a compound carries its elements' errors in proportion.", "The states at the Fermi level are averaged over about 0.1 eV.", "The formation energy is relative to double hcp La, hcp Ru, fcc Cu and N₂ molecules.", "Our list of phases has no other structure of this formula, so none was compared."], "structure": {"cell": {"a": 5.221, "c": 3.817}, "sites": [["La", "2e", 0, 0.5, 0.5], ["Ru", "1a", 0, 0, 0], ["Cu", "1c", 0.5, 0.5, 0], ["N", "1b", 0, 0, 0.5]], "relaxed_in": "r²SCAN", "before_relaxation": {"source": "a calculated one from the Alexandria database", "space_group": "P4/mmm", "cell": {"a": 5.207, "c": 3.857}, "sites": [["La", "2e", 0, 0.5, 0.5], ["Ru", "1a", 0, 0, 0], ["Cu", "1c", 0.5, 0.5, 0], ["N", "1b", 0, 0, 0.5]]}}, "values": {"formation_energy_eV_per_atom": -0.613, "energy_above_hull_meV_per_atom": 110, "cohesive_energy_eV_per_atom": 5.18, "band_gap_eV": 0.0, "states_at_fermi_level_per_eV_per_atom": 0.39, "unenhanced_sommerfeld_coefficient_mJ_per_K2_per_mol_of_atoms": 0.91, "density_g_per_cm3": 7.28, "volume_Å3_per_atom": 20.81, "magnetic_order": "none", "dimensions_of_bonding": 3, "is_polar": false, "nearest_neighbours_Å": {"Ru–N": 1.91, "La–N": 2.61, "La–Cu": 3.23}, "neighbours": {"La": "2 N at 2.61 Å (180° apart), 4 Ru at 3.23 Å, 4 Cu at 3.23 Å and 6 La (4 at 3.69 and 2 at 3.82 Å)", "Ru": "2 N at 1.91 Å (180° apart) and 8 La at 3.23 Å", "Cu": "8 La at 3.23 Å", "N": "2 Ru at 1.91 Å (180° apart) and 4 La at 2.61 Å [NRu₂La₄ octahedron]"}, "shortest_distances_of_other_pairs_Å": {"Ru–Cu": 3.69, "Ru–Ru": 3.82, "Cu–Cu": 3.82}, "lowest_mixture_of_other_formulas": [{"formula": "LaN", "space_group": "I4mm", "share_of_atoms": 0.4, "formation_energy_eV_per_atom": -1.531, "structure_is_from": "our own calculations"}, {"formula": "LaRu", "space_group": "P6_3/mmc", "share_of_atoms": 0.32, "formation_energy_eV_per_atom": -0.244, "structure_is_from": "OQMD"}, {"formula": "LaCu5", "space_group": "P6/mmm", "share_of_atoms": 0.24, "formation_energy_eV_per_atom": -0.137, "structure_is_from": "the Materials Project"}, {"formula": "Ru", "share_of_atoms": 0.04}], "energy_above_that_mixture_meV_per_atom": 110}, "notes_on_the_results": {"notes": ["The LaN in the mixture lies 12 meV per atom below a measured form, which is in space group Fm-3m (COD 1537959).", "No lower state came from starting with parallel spins."]}, "run_times": {"relaxation_and_ground_state": ["The learned potential PET-MAD, first guess at the structure, which DFT may not use (5 atoms): 8 s on 4 vCPUs (Intel Xeon).", "r²SCAN single point, 5 runs (5 atoms): from 4 s (300 k-points, light settings) to 11 s (90 k-points, spin-polarised) on 4 vCPUs (AMD EPYC), summing to 35 s.", "r²SCAN relaxation (5 atoms, 350 k-points, 4 steps): 9 s on 4 vCPUs (AMD EPYC).", "r²SCAN single point with band energies (5 atoms, 432 k-points, bands at 213 k-points): 10 s on 4 vCPUs (AMD EPYC).", "Together these used 4.1 vCPU-minutes."]}}